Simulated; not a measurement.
{"formula": "Rb4SnO3", "space_group": "Cc", "property": "effective masses", "method": {"name": "r²SCAN+rVV10 without spin–orbit coupling or phonons, as the bare bands' conductivity masses, averaged over each edge's carriers at 300 K", "program": "The DFT code and BoltzTraP2 26.3.1", "known_error": "We have no test on bands as narrow as its holes', whose masses depend strongly on the functional, and whose real carriers often hop as small polarons, while in our tests the electrons' masses of 12 semiconductors were 8% off HSE06's."}, "notes": ["A carrier's mass is the harmonic mean over directions.", "The distance to the next band is the least at one k-point, among the states within 0.1 eV of the edge.", "Values are capped at 50 mₑ. A heavier mass is only rough, and the interpolation's noise can make it far too light.", "Coordinates of k are in the reciprocal axes of the conventional cell.", "The remaining notes are on the crystal's structure and ground state.", "The gap in r²SCAN+rVV10 is typically 20 to 30% too narrow, by our tests."], "caution": "The crystal's structure or ground state is in some doubt; see the notes after the results.", "structure": {"cell": {"a": 6.599, "b": 19.239, "c": 6.897, "beta": 114.52}, "sites": [["Rb", "4a", 0, 0.028, 0], ["Rb", "4a", 0.0006, 0.45, 0.0177], ["Rb", "4a", 0.0663, 0.2116, 0.1583], ["Rb", "4a", 0.4487, 0.3411, 0.0874], ["Sn", "4a", 0.0281, 0.3625, 0.5004], ["O", "4a", 0.205, 0.3422, 0.3225], ["O", "4a", 0.252, 0.4259, 0.7238], ["O", "4a", 0.294, 0.0702, 0.8066]], "relaxed_in": "r²SCAN+rVV10", "starting_structure": "a calculated one from the Alexandria database"}, "values": {"electron_mass_mₑ": 2.0, "electron_masses_by_direction_mₑ": {"at 17° from the normal to the ab plane": 1.0, "at 17° from a": 1.8, "along b": "over 50"}, "electron_density_of_states_mass_mₑ": 3.3, "effective_density_of_conduction_states_at_300_K_per_cm3": 1.5e+20, "conduction_bottom_at": "zone-boundary point k = (0.5, 0.5, −0.5)", "distance_to_the_next_conduction_band_eV": 0.3, "hole_mass_mₑ": 3.3, "hole_masses_by_direction_mₑ": {"along b": 1.8, "along [101]": 3.5, "at 3° from [10−1]": 13}, "hole_density_of_states_mass_mₑ": 4.9, "effective_density_of_valence_states_at_300_K_per_cm3": 2.7e+20, "valence_top_at": "Γ", "distance_to_the_next_valence_band_eV": 0.09}, "ground_state": {"method": "r²SCAN+rVV10", "program": "dft", "energy_above_hull_meV_per_atom": 9, "magnetic_order": "none"}, "notes_on_the_results": {"notes": ["Electrons, whose edge lies at the zone-boundary point k = (0.5, 0.5, −0.5): 1.02 mₑ at 17° from the normal to the ab plane, 1.81 at 17° from a and 240 along b, with a harmonic mean of 1.95. Their density-of-states mass, with all bands and valleys, is 3.30 mₑ. At the edge's own wavevector, the next band lies 0.49 eV higher. Among the states within 0.1 eV of the edge, that vertical distance falls to about 0.30 eV.", "The remaining notes are on the crystal's structure and ground state.", "The crystal's relaxation moved far from the starting structure.", "The crystal lies 9 meV per atom above another structure of this formula, one from the Materials Project in space group Pbca."]}, "run_times": {"this_property": ["r²SCAN+rVV10 single point with band energies, 5 runs (16 atoms, 24 k-points): from 20 s (bands at 56 k-points) to 1.9 min (bands at 320 k-points) on 16 vCPUs (Intel Xeon), summing to 5.7 min.", "r²SCAN+rVV10 single point with band energies (16 atoms, 24 k-points, bands at 1 k-point): 21 s on 4 vCPUs (Intel Xeon).", "BoltzTraP2, band interpolation and Boltzmann transport (16 atoms, 4 bands, 562 irreducible k-points): 7 s on 4 vCPUs (AMD EPYC).", "Together these used 93 vCPU-minutes."]}}